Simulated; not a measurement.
{"formula": "BaGa2Al2", "space_group": "I4/mmm", "property": "relaxed structure and formation energy", "method": {"name": "r²SCAN", "program": "dft", "known_error": "On alloys and other crystals with few anions or none in our tests, it missed measured formation enthalpies by 0.05 eV per atom and volumes by 1.5% on average. Its competing phases and elements may have used one too. Put on one zero, their energies agreed within 0.13 meV per atom in nine of ten, but about one magnetic run in fifty ended in another state."}, "notes": ["A learned potential took the relaxation's first steps, and DFT finished it. No distortion of lower symmetry was looked for, except any that an order of spins or orbitals brings, so the crystal may be unstable against one.", "The hull is built from a list of measured and predicted phases of these elements, in the same method. Most of those were relaxed by a learned potential and then loosely by DFT, which in a few left the potential's cell as it was.", "The states at the Fermi level are averaged over about 0.1 eV.", "The formation energy is relative to bcc Ba, α-Ga and fcc Al.", "Our list of phases has no other structure of this formula, so none was compared.", "The relaxed crystal is itself among the listed phases, one from the Materials Project."], "structure": {"cell": {"a": 4.498, "c": 11.092}, "sites": [["Ba", "2a", 0, 0, 0], ["Ga", "4e", 0, 0, 0.3806], ["Al", "4d", 0, 0.5, 0.25]], "relaxed_in": "r²SCAN", "before_relaxation": {"source": "a calculated one from the Materials Project", "space_group": "I4/mmm", "cell": {"a": 4.502, "c": 11.121}, "sites": [["Ba", "2a", 0, 0, 0], ["Ga", "4e", 0, 0, 0.3797], ["Al", "4d", 0, 0.5, 0.25]]}}, "values": {"formation_energy_eV_per_atom": -0.438, "energy_above_hull_meV_per_atom": 0, "cohesive_energy_eV_per_atom": 3.42, "band_gap_eV": 0.0, "states_at_fermi_level_per_eV_per_atom": 0.25, "unenhanced_sommerfeld_coefficient_mJ_per_K2_per_mol_of_atoms": 0.59, "density_g_per_cm3": 4.89, "volume_Å3_per_atom": 22.44, "magnetic_order": "none", "dimensions_of_bonding": 3, "is_polar": false, "nearest_neighbours_Å": {"Ga–Ga": 2.65, "Ga–Al": 2.68, "Ba–Ga": 3.45}, "neighbours": {"Ba": "8 Ga at 3.45 Å and 8 Al at 3.57 Å", "Ga": "1 Ga at 2.65 Å, 4 Al at 2.68 Å and 4 Ba at 3.45 Å", "Al": "4 Ga at 2.68 Å, 4 Al at 3.18 Å and 4 Ba at 3.57 Å [distorted cuboctahedron]"}, "lowest_mixture_of_other_formulas": [{"formula": "Ba2Ga3Al5", "space_group": "Ibam", "share_of_atoms": 0.75, "formation_energy_eV_per_atom": -0.394, "structure_is_from": "Alexandria"}, {"formula": "Ba2Ga7Al", "space_group": "P-4m2", "share_of_atoms": 0.25, "formation_energy_eV_per_atom": -0.487, "structure_is_from": "Alexandria"}], "energy_above_that_mixture_meV_per_atom": -22}, "notes_on_the_results": {"notes": ["No moments survive from a start with parallel spins.", "Its electrons could fill whole bands, but these overlap the next by at least 0.79 eV."]}, "run_times": {"relaxation_and_ground_state": ["The learned potential PET-MAD, first guess at the structure, which DFT may not use (5 atoms): 13 s on 4 vCPUs (AMD EPYC).", "r²SCAN single point, 4 runs (5 atoms): from 6 s (288 k-points, light settings) to 10 s (288 k-points, spin-polarised, light settings) on 4 vCPUs (AMD EPYC), summing to 33 s.", "r²SCAN relaxation (5 atoms, 400 k-points, 5 steps): 8 s on 4 vCPUs (AMD EPYC).", "r²SCAN relaxation (5 atoms, 864 k-points, 4 steps): 5 s on 16 vCPUs (AMD EPYC).", "r²SCAN single point with band energies, 3 runs (5 atoms, 400 k-points): from 8 s (bands at 16 k-points) to 14 s (bands at 184 k-points) on 4 vCPUs (AMD EPYC), summing to 31 s.", "r²SCAN single point with band energies (5 atoms, 400 k-points, bands at 558 k-points): 11 s on 16 vCPUs (AMD EPYC).", "Together these used 9.9 vCPU-minutes."]}}